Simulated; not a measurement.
{"formula": "NiAl3", "space_group": "Pnma", "property": "Seebeck coefficient against doping and temperature", "of": {"carriers": "electrons"}, "method": {"name": "Boltzmann equation at a constant relaxation time, on r²SCAN's bands with spin–orbit coupling", "program": "The DFT code and BoltzTraP2 26.3.1", "known_error": "In our tests on six undoped semimetals at 300 K, it had the wrong sign in four, and missed the measured coefficients by 9 to 177 μV/K. In later tests with the DFT code on ScAs and WSi₂, whose bands overlap by over 1 eV, it had the right signs, and missed their small coefficients by up to 7 μV/K. Our only test on a doped crystal whose bands overlap by over 0.1 eV in r²SCAN was Cu₃SbSe₄, which is really a semiconductor, and there it missed measured coefficients by up to 340 μV/K."}, "notes": ["Each mass is that of one parabolic band with as many electrons and the same conductivity or Seebeck coefficient. Those are of the electrons alone, and count the undoped crystal's own among them.", "The values without an axis are for grains of all orientations side by side.", "While one sign of carrier conducts, the coefficient depends on how the relaxation time changes with energy, and not on its length. The second set of values has scattering in proportion to the density of states, which in doped crystals missed measurements by more, nearly always falling short, and sometimes had the wrong sign. Among undoped semimetals it had the measured sign in CoSi, NbP, NbAs, TaAs and ScAs, but on r²SCAN's bands not in Fe₂VAl.", "Doping only moves the Fermi level in the static crystal's bands, which is crude at 10²¹ per cm³. Phonon drag and polarons are left out, and whether the crystal can be so doped or so heated isn't calculated."], "caution": "Some of these results are doubtful; see the notes after them.", "values": {"seebeck_coefficient_microvolt_per_K": null}, "structure": {"cell": {"a": 6.587, "b": 7.305, "c": 4.761}, "sites": [["Ni", "4c", 0.1296, 0.25, 0.0558], ["Al", "4c", 0.4902, 0.25, 0.916], ["Al", "8d", 0.1707, 0.5568, 0.8657]], "relaxed_in": "r²SCAN", "starting_structure": "a calculated one from the Materials Project"}, "ground_state": {"method": "r²SCAN", "program": "dft", "energy_above_hull_meV_per_atom": 0, "magnetic_order": "none"}, "notes_on_the_results": {"notes": ["The interpolation misses further points by about 21 meV, which is more than our check allows. So the figures are only a guide, and aren't counted as this crystal's values.", "The undoped crystal's own electrons and holes change the coefficient by 10 μV/K or more up to 10²¹ per cm³ at 300 K, up to 10²¹ at 600 K and up to 10²¹ at 900 K, and the second set's often at heavier doping and lower temperature too. Those values, of which some even have their sign reversed, hang on the overlap, and on giving electrons and holes the same relaxation time.", "The bands have an overlap of 1.95 eV, against an overlap of 1.95 eV without spin–orbit coupling. A narrow gap or an overlap can change much with the method, and these results with it.", "Within 0.3 eV of their bottom, the conduction bands have minima at the zone-boundary point k = (0.5, 0.5, 0) (one valley, shared by 2 bands). Here k is in the reciprocal axes of the conventional cell. Valleys with a barrier of under 15 meV between them count as one.", "BoltzTraP2 interpolated the bands from 776 k-points that symmetry leaves distinct, and misses further points in and around the overlap by about 21 meV.", "If the real crystal has a gap, even HSE06 may leave it too narrow or closed, since the structure was relaxed without one, which can move the bonds that set it.", "The undoped values hang on the overlap, and the coefficient above all on the assumption that electrons and holes have the same relaxation time. At 300, 600 and 900 K the two sets disagree even in its sign, so the bands alone don't settle it.", "No doping that was calculated gives the coefficient the carriers' own sign, so they have no power factor."]}, "run_times": {"this_property": ["r²SCAN+SOC single point with band energies, 4 runs (16 atoms, 240 k-points): from 21 s (bands at 42 k-points) to 70 s (bands at 257 k-points) on 16 vCPUs (AMD EPYC), summing to 3.7 min.", "BoltzTraP2, band interpolation and Boltzmann transport (16 atoms, 20 bands, 776 irreducible k-points): 27 s on 4 vCPUs (Intel Xeon).", "BoltzTraP2, band interpolation and search for valleys (16 atoms, 20 bands, 776 irreducible k-points): 18 s on 4 vCPUs (Intel Xeon).", "Together these used 62 vCPU-minutes."]}}